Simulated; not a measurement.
{"formula": "Ca2BeSi2O7", "space_group": "P-42_1m", "property": "elastic stiffness", "method": {"name": "r²SCAN, from the stresses under strains of about 1% with the atoms relaxed, at 0 K", "program": "dft", "known_error": "In our tests of r²SCAN on semiconductors and insulators without moments, the bulk modulus was typically 6% from the measured one (167 crystals), and the shear modulus 4%, mostly too high (57)."}, "notes": ["The constants are the independent ones, in Voigt's notation, with x along a and y in the plane of a and b.", "The first three moduli are a polycrystal's, as Hill's means of Reuss's and Voigt's bounds, and they give the sound speeds and the Debye temperature. The hydrostatic bulk modulus is a single crystal's, in the limit of zero pressure. The minimum conductivity is Cahill's estimate of what vibrations alone would carry in the same solid fully disordered, at high temperature, and isn't the crystal's.", "An elastically stable crystal can still have unstable vibrations.", "The remaining notes are on the crystal's structure and ground state.", "The gap in r²SCAN is typically 20 to 30% too narrow, by our tests."], "values": {"bulk_modulus_GPa": 118, "shear_modulus_GPa": 66.7, "young_modulus_GPa": 168, "poisson_ratio": 0.26, "elastically_stable": true, "elastic_constants_GPa": {"C11": 225, "C12": 81.6, "C13": 60.5, "C33": 209, "C44": 49.5, "C66": 93.6}, "density_g_per_cm3": 3.12, "hydrostatic_bulk_modulus_GPa": 118, "bulk_modulus_bounds_GPa": [118, 118], "shear_modulus_bounds_GPa": [64.4, 68.9], "universal_anisotropy_index": 0.36, "bulk_over_shear_modulus": 1.77, "young_moduli_along_x_y_z_GPa": [188, 188, 185], "linear_compressibilities_along_x_y_z_per_TPa": [2.61, 2.61, 3.28], "longitudinal_sound_speed_km_per_s": 8.14, "transverse_sound_speed_km_per_s": 4.62, "mean_sound_speed_km_per_s": 5.14, "debye_temperature_K": 680, "minimum_lattice_thermal_conductivity_W_per_m_K": 1.9}, "measured": ["Measured: density 3.113 g/cm³ (gugiaite).", "Measured: density 3.113 g/cm³ (gugiaite, X-ray density)."], "structure": {"cell": {"a": 7.411, "c": 4.984}, "sites": [["Ca", "4e", 0.164, 0.664, 0.4872], ["Be", "2a", 0, 0, 0], ["Si", "4e", 0.3526, 0.8526, 0.0397], ["O", "2c", 0, 0.5, 0.8338], ["O", "4e", 0.3598, 0.8598, 0.7185], ["O", "8f", 0.0863, 0.1647, 0.8185]], "relaxed_in": "r²SCAN", "starting_structure": "a measured one from the Crystallography Open Database"}, "ground_state": {"method": "r²SCAN", "program": "dft", "energy_above_hull_meV_per_atom": 0, "magnetic_order": "none"}, "run_times": {"this_property": ["r²SCAN relaxation in a fixed cell for the elastic constants, 2 runs (24 atoms, 72 k-points, 5 steps): 17 to 24 s each on 16 vCPUs (AMD EPYC).", "r²SCAN relaxation in a fixed cell for the elastic constants, 3 runs (24 atoms, 72 k-points): from 14 s (2 steps) to 57 s (5 steps) on 4 vCPUs, summing to 1.8 min.", "Together these used 18 vCPU-minutes."]}}